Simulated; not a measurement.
{"formula": "Ag4IBr2Cl", "space_group": "I-42m", "property": "spin–orbit splittings at the band edges", "method": {"name": "r²SCAN with spin–orbit coupling", "program": "dft", "known_error": "In our tests on 11 semiconductors with no atom heavier than tellurium, r²SCAN's split-off energies were typically 5% under the measured ones (in Carrier and Wei, arXiv:cond-mat/0403409), while its gaps are usually too narrow, and its spin splittings have had only one test against measurement (Sakano et al., arXiv:1205.3005)."}, "notes": ["The bands, and so the gap, were made self-consistent with spin–orbit coupling, with no atom moved.", "The remaining notes are on the crystal's structure and ground state.", "r²SCAN+rVV10 puts Cu's and Ag's filled d levels too high, so such a compound's gap is typically 1 to 2 eV too narrow, and can close."], "values": {"r²SCAN_gap_without_the_coupling_eV": 1.59, "r²SCAN_gap_with_the_coupling_eV": 1.51, "valence_top_at": "Γ", "conduction_bottom_at": "Γ", "valence_split_off_energy_eV": 0.21, "valence_spin_splitting_meV": 0, "valence_spin_splitting_coefficient_α_eV_Å": 0.09, "conduction_spin_splitting_meV": 0, "conduction_spin_splitting_coefficient_α_eV_Å": "under 0.05"}, "structure": {"cell": {"a": 6.099, "c": 12.828}, "sites": [["Ag", "8i", 0.2341, 0.2341, 0.3749], ["I", "2a", 0, 0, 0], ["Br", "4d", 0, 0.5, 0.25], ["Cl", "2b", 0, 0, 0.5]], "relaxed_in": "r²SCAN+rVV10", "starting_structure": "a calculated one from the Alexandria database"}, "ground_state": {"method": "r²SCAN+rVV10", "program": "dft", "energy_above_hull_meV_per_atom": 67, "magnetic_order": "none"}, "notes_on_the_results": {"notes": ["Without the coupling, the valence edge at Γ has three levels within 59 meV. With it, the second pair of levels there lies 26 meV lower than the first, and the third 225 meV lower. That fits one threefold level which the crystal field has split, with a split-off energy of 206 meV, though the levels' orbitals weren't examined.", "Without the coupling, the conduction edge isn't a threefold level that lies clear of the other bands, so it gets no split-off energy.", "Spins at the valence edge: the band's two branches lie within 1 meV of each other. Near Γ they part by 2αk, with a linear coefficient α of 0.09 eV Å across [0 0 1] and next to nothing along it. The two branches carry next to no spin.", "Spins at the conduction edge: the band's two branches lie within 1 meV of each other. Near Γ they have no splitting that is linear in k, or one with a coefficient under 0.05 eV Å. The fit gives about 0.010, which is too small to be resolved here."]}, "run_times": {"this_property": ["r²SCAN single point, 2 runs (8 atoms): 5 s (36 k-points) and 13 s (144 k-points) on 4 vCPUs (AMD EPYC).", "r²SCAN single point with band energies, 2 runs (8 atoms, 36 k-points): 5 s (bands at 3 k-points) and 18 s (bands at 49 k-points) on 4 vCPUs (AMD EPYC).", "r²SCAN+SOC single point with band energies (8 atoms, 36 k-points, with a search for the band edges over many further k-points): 36 s on 16 vCPUs (AMD EPYC).", "Together these used 12 vCPU-minutes."]}}